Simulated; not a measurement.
{"formula": "SrMgSbI", "space_group": "R-3m", "property": "spin–orbit splittings at the band edges", "method": {"name": "r²SCAN with spin–orbit coupling", "program": "dft", "known_error": "In our tests on 11 semiconductors with no atom heavier than tellurium, r²SCAN's split-off energies were typically 5% under the measured ones (in Carrier and Wei, arXiv:cond-mat/0403409), while its gaps are usually too narrow, and its spin splittings have had only one test against measurement (Sakano et al., arXiv:1205.3005)."}, "notes": ["The bands, and so the gap, were made self-consistent with spin–orbit coupling, with no atom moved.", "The crystal has an inversion, which with time reversal keeps every level twofold, so no band's spins are split.", "Coordinates of k are in the reciprocal axes of the conventional cell.", "The remaining notes are on the crystal's structure and ground state.", "The gap in r²SCAN+rVV10 is typically 20 to 30% too narrow, by our tests.", "With spin–orbit coupling a gap in r²SCAN+rVV10 is usually too narrow, so it needn't be nearer the real one than the gap without."], "structure": {"cell": {"a": 4.714, "c": 44.465}, "sites": [["Sr", "6c", 0, 0, 0.0882], ["Mg", "6c", 0, 0, 0.3109], ["Sb", "6c", 0, 0, 0.376], ["I", "6c", 0, 0, 0.2044]], "relaxed_in": "r²SCAN+rVV10", "starting_structure": "a calculated one from the Alexandria database"}, "values": {"r²SCAN_gap_without_the_coupling_eV": 1.84, "r²SCAN_gap_with_the_coupling_eV": 1.64, "valence_top_at": "Γ", "conduction_bottom_at": "zone-boundary point k = (0, 0.5, 1)", "valence_spin_splitting_meV": 0, "valence_spin_splitting_coefficient_α_eV_Å": 0, "conduction_spin_splitting_meV": 0, "conduction_spin_splitting_coefficient_α_eV_Å": 0}, "ground_state": {"method": "r²SCAN+rVV10", "program": "dft", "energy_above_hull_meV_per_atom": 8, "magnetic_order": "none"}, "notes_on_the_results": {"notes": ["Without the coupling, neither edge is a threefold level that lies clear of the other bands, so no split-off energy is given."]}, "run_times": {"this_property": ["r²SCAN single point, 2 runs (8 atoms): 9 s (49 k-points) and 11 s (128 k-points) on 4 vCPUs (Intel Xeon).", "r²SCAN single point with band energies, 2 runs (8 atoms, 49 k-points): 15 s (bands at 14 k-points) and 16 s (bands at 35 k-points) on 4 vCPUs (Intel Xeon).", "r²SCAN+SOC single point with band energies (8 atoms, 49 k-points, with a search for the band edges over many further k-points): 6 s on 16 vCPUs (AMD EPYC).", "Together these used 5.0 vCPU-minutes."]}}